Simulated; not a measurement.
{"material": "amorphous Si at 2.378 g/cm³", "nominal_atomic_percent": {"Si": 100.0}, "how_its_cells_were_made": "Learned potentials (NEPs) cooled 6 melts of about 100 atoms (starting temperature 1700 to 2000 K) at 1.5 to 6.8 K/ps, at the stated density. Of several coolings of each, the amorphous one of lowest energy was annealed by the learned potential PET-MAD. The amorphous ones were 6 from NEP89. VASP, in r²SCAN+rVV10 without spin, then relaxed each glass's atoms at 0 K. Springs hindered gas molecules from forming while it was hot. The density is an input. So fast a quench leaves far more dangling bonds than a real film has, and the composition may really crystallise or unmix.", "cell": "Number 2 of 6. One cell's values scatter about the glass's.", "atoms_in_the_cell": {"Si": 100}, "structure": {"method": "A learned potential's quench, last relaxed in r²SCAN+rVV10 by our DFT code.", "cubic_cell_side_angstrom": 12.517, "positions_angstrom": {"Si": [[4.36, 6.14, 4.44], [10.23, 10.67, 7.27], [5.79, 9.61, 4.59], [5.59, 6.42, 6.42], [0.24, 1.43, 7.44], [7.65, 1.19, 0.77], [7.11, 9.1, 0.85], [3.71, 0.29, 3.49], [2.76, 9.64, 1.97], [3.18, 0.84, 12.44], [0.07, 1.98, 3.62], [0.35, 9.07, 11.48], [4.07, 9.97, 10.87], [9.59, 9.56, 3.53], [7.01, 8.27, 6.18], [0.2, 2.83, 11.36], [10.95, 0.15, 8.11], [1.51, 3.13, 2.29], [0.56, 6.66, 5.13], [2.6, 8.72, 12.3], [1.54, 0.37, 4.34], [7.06, 8.86, 8.42], [10.29, 5.24, 3.01], [12.31, 6.54, 2.92], [9.12, 1.52, 7.61], [7.05, 3.93, 9.26], [10.51, 11.1, 4.99], [6.28, 3.06, 0.8], [9.52, 4.62, 0.9], [3.46, 3.3, 8.75], [2.33, 8.14, 5.71], [2.28, 1.0, 6.46], [4.97, 6.52, 10.37], [7.31, 5.12, 0.24], [7.49, 0.09, 2.85], [10.71, 4.61, 8.72], [6.21, 4.19, 7.05], [10.44, 6.59, 9.87], [9.06, 7.97, 5.06], [5.6, 10.67, 0.0], [12.38, 7.87, 9.55], [10.8, 12.34, 10.41], [8.29, 6.09, 3.94], [8.88, 9.09, 11.77], [7.0, 12.28, 11.56], [8.08, 4.86, 5.9], [7.12, 0.35, 7.92], [4.62, 11.53, 5.31], [10.53, 2.02, 11.07], [0.5, 4.41, 8.39], [3.25, 4.12, 5.12], [9.56, 0.41, 3.94], [1.27, 5.29, 1.51], [1.13, 1.58, 0.64], [7.42, 10.24, 2.88], [2.06, 0.19, 10.48], [3.59, 4.94, 1.17], [11.1, 7.45, 6.12], [0.31, 10.99, 4.71], [6.08, 6.99, 1.11], [8.38, 7.63, 9.95], [9.2, 3.0, 9.37], [10.82, 6.03, 12.07], [1.14, 4.6, 6.07], [3.73, 7.37, 7.48], [4.18, 2.62, 6.66], [4.04, 6.83, 12.43], [8.81, 11.15, 10.64], [4.21, 2.98, 12.33], [3.05, 11.41, 7.1], [10.31, 4.04, 5.01], [0.42, 5.11, 11.88], [5.71, 0.58, 9.77], [3.96, 11.65, 1.44], [11.89, 9.06, 7.63], [10.98, 1.02, 2.23], [0.59, 10.28, 2.53], [5.7, 0.88, 6.15], [6.13, 5.77, 3.07], [9.99, 5.57, 6.84], [3.8, 8.42, 3.89], [9.73, 2.27, 0.69], [5.17, 2.8, 10.2], [12.48, 12.11, 1.13], [1.37, 2.33, 9.37], [7.13, 5.79, 10.55], [3.36, 5.63, 8.99], [11.43, 8.67, 2.32], [6.82, 1.81, 4.35], [4.89, 8.54, 9.21], [1.25, 9.97, 6.57], [5.81, 3.46, 3.02], [8.9, 2.21, 5.34], [10.95, 8.3, 0.12], [3.61, 2.73, 3.27], [8.17, 10.84, 8.4], [1.29, 6.03, 9.89], [0.18, 11.43, 11.37], [3.78, 11.73, 9.32], [12.16, 2.87, 5.7]]}}, "density": {"method": "It's an input.", "g_per_cm3": 2.38}, "pressure": {"method": "The static pressure at that density, in r²SCAN+rVV10 by our DFT code.", "known_error": "It was within 1.5 GPa of VASP's in 19 films. It depends on the quench, and isn't a prediction of a deposited film's stress.", "gpa": 2.4}, "thermal_conductivity": {"method": "Calculated by the harmonic theory of Allen and Feldman, in r²SCAN+rVV10 without spin, by our plane-wave PAW DFT code. That relaxed the cell's atoms again at its volume, to 0.003 eV/Å, and found its force constants by perturbation theory, at 500 eV and the k-point (¼, ¼, ¼). They were interpolated to 4×4×4 wavevectors. The long-ranged forces of the Born charges are left out in this cell, where the filled and empty levels at that k-point, which may be a defect's, lie within 0.5 eV, and the levels there are smeared by 0.05 eV. A mode's diffusivity sums its couplings to the others by the heat flux, and we gave that sum's delta function a Gaussian's standard deviation of 1.2 meV, which is four spacings of the lower half of the modes. The modes have Bose–Einstein statistics, and the structure is frozen at every temperature. Anharmonicity, the long free paths of sound waves, any electrons' heat and a film's interfaces are left out.", "known_error": "It failed its check, and can read far too low. For 17 films of silicon nitride, silicon and carbon at room temperature, it gave a median 0.7 of the measured value, and 0.4 to 1.0 for eight in ten. It told them apart no better than one constant does. Hydrogenated silicon came out at a third of the measured value, and a bulk diamond-like carbon at under a tenth. Three carbon films read 0.8 to 1.5 at room temperature, and 0.4 to 0.9 at 100 K.", "cautions": ["Some of these results are doubtful; see the notes after them."], "at_300_k_w_per_m_k": 0.906, "along_x_y_and_z_at_300_k_w_per_m_k": [0.949, 0.884, 0.885], "by_temperature_w_per_m_k": {"100 K": 0.524, "150 K": 0.705, "200 K": 0.808, "250 K": 0.868, "300 K": 0.906, "400 K": 0.948, "500 K": 0.969, "600 K": 0.98}, "notes_on_the_results": {"cautions": ["In this cell, halving or doubling the Gaussian changes the value at 300 K by 17%.", "In this cell, halving or doubling the Gaussian changes the value at 100 K by 22%."]}}, "run_times": ["r²SCAN+rVV10 relaxation, perturbation theory and Allen–Feldman sums in our DFT code (100 atoms): 1,313 s on 16 vCPUs (AMD EPYC)."]}